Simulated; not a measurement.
{"formula": "AcMnIO6", "space_group": "P312", "property": "magnetic ground state among collinear orders", "method": {"name": "r²SCAN", "program": "dft", "known_error": "On insulators without a U in our tests, it told rightly whether a magnet has a net moment or is an antiferromagnet in 124 of 135, missed measured ordered moments by 0.4 μB on average, and gave an order to 9 of 22 that really have none."}, "notes": ["The moments are spins alone, and a site's is that within a sphere whose radius is about 0.4 of its atom's shortest bond.", "The values with spin–orbit coupling rest on a further run, with no atom moved and the spins started along c. All the others leave it out."], "caution": "Some of these results are doubtful; see the notes after them.", "values": {"magnetic_order": "antiferromagnetic", "kind_of_order_is_decided_in_this_method": true, "net_moment_μB_per_formula_unit": 0.0, "site_moments_μB": {"Mn": [4.18, -4.18], "O": [0.03, -0.03]}, "with_spin_orbit": {"sizes_of_spin_moments_μB": {"Mn": 4.17}}, "without_it_on_the_same_k_points": {"sizes_of_spin_moments_μB": {"Mn": 4.18}}, "list_of_orders": [{"order": "the ground state's order (spins opposed in all of the Mn–Mn pairs at 5.25 Å and 2/3 at 5.40 Å)", "energy_meV_per_magnetic_atom": -3.1}, {"order": "spins opposed in none of the Mn–Mn pairs at 5.25 Å and 2/3 at 5.40 Å", "energy_meV_per_magnetic_atom": -2.9}, {"order": "spins opposed in all of the Mn–Mn pairs at 5.25 Å and none at 5.40 Å", "energy_meV_per_magnetic_atom": -0.6}, {"order": "parallel spins", "energy_meV_per_magnetic_atom": 0}]}, "structure": {"cell": {"a": 5.399, "c": 5.245}, "sites": [["Mn", "1a", 0, 0, 0], ["Ac", "1d", "1/3", "2/3", 0.5], ["I", "1e", "2/3", "1/3", 0], ["O", "6l", 0.3712, 0.0561, 0.7945]], "relaxed_in": "r²SCAN", "starting_structure": "a calculated one from the Alexandria database"}, "ground_state": {"method": "r²SCAN", "program": "dft", "energy_above_hull_meV_per_atom": 153}, "notes_on_the_results": {"notes": ["By their coarse meshes of k-points, the list's energies can be several meV off.", "Spins are opposed in all of the Mn–Mn pairs at 5.25 Å and in 2/3 at 5.40 Å. The spins form alternating (101) layers, 3.5 Å apart.", "This is the lowest state found from four collinear starts. The list's distances and energies, per Mn, are from rougher runs with fewer k-points, on the structure relaxed from parallel spins. With the full k-points, and relaxed only where that promised a gain, this state lies 3.1 meV per Mn below parallel spins. Relaxing this order promised next to no gain, so its structure is the one to which the parallel start relaxed.", "Without a U, the gap in r²SCAN of a compound with moments on an open d shell can be several times too narrow."]}}